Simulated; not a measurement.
{"formula": "Na2HAsO4", "space_group": "P2_1", "property": "refractive index and optical absorption", "method": {"name": "r²SCAN by independent particles, moved to HSE06's gap, without excitons, local fields, phonons or spin–orbit coupling", "program": "dft", "known_error": "In our tests on 54 crystals with direct gaps over 1.2 eV, it missed the refractive index measured below the gap by 3% on average, while Abbe numbers were about a quarter too high, and absorption near the edge was often only half the measured."}, "notes": ["The remaining notes are on the crystal's structure and ground state.", "The gap in r²SCAN is typically 20 to 30% too narrow, by our tests."], "structure": {"cell": {"a": 5.565, "b": 6.975, "c": 5.636, "beta": 115.21}, "sites": [["Na", "2a", 0.0028, 0, 0.4918], ["Na", "2a", 0.384, 0.2512, 0.2894], ["H", "2a", 0.0382, 0.5191, 0.0374], ["As", "2a", 0.3437, 0.7633, 0.1156], ["O", "2a", 0.2048, 0.9517, 0.1987], ["O", "2a", 0.2072, 0.5588, 0.1987], ["O", "2a", 0.2487, 0.7534, 0.792], ["O", "2a", 0.3324, 0.2511, 0.6916]], "relaxed_in": "r²SCAN", "starting_structure": "a guess, made by putting other elements into another crystal's structure, and relaxing or resizing it with learned potentials"}, "values": {"refractive_index_at_long_wavelengths": 1.58, "electronic_permittivity": 2.49, "refractive_index_at_589_nm": 1.59, "refractive_index_at_589_nm_by_polarisation": {"along b": 1.57, "at 31° from a": 1.57, "at 56° from c": 1.64}, "birefringence_at_long_wavelengths": 0.073, "birefringence_at_589_nm": 0.075, "abbe_number": 54, "onset_of_direct_absorption_at_1_per_μm_eV": 6.05, "onset_above_band_gap_eV": 0.39, "onset_of_direct_absorption_at_10_per_μm_eV": 6.68, "direct_absorption_at_589_nm_per_μm": 0, "efficiency_of_an_ideal_solar_cell_0.5_μm_thick_by_direct_absorption_percent": 0.0}, "ground_state": {"method": "r²SCAN", "program": "dft", "energy_above_hull_meV_per_atom": 0, "magnetic_order": "none"}, "notes_on_the_results": {"notes": ["Every transition is moved up by 1.20 eV, which makes the least direct gap 5.79 eV, as in HSE06. The band gap in HSE06 is 5.66 eV, and without phonons nothing is absorbed between the two.", "The transition across r²SCAN's least direct gap, at Γ, is weak: its Kane energy 2|p|²/m is 0.23 eV, as a mean over polarisations. That is summed over the 2 transitions within about 0.03 eV of the lowest. The first transition at that point whose mean Kane energy is 1 eV or more lies 0.22 eV higher.", "Some polarisation reaches 1 per μm at 6.00 eV, and at 6.22 eV all of them do, a spread of 0.22 eV. The first polarisation lies along b and the last nearly perpendicular to the ab plane, 90° apart.", "Up to 13 eV, the mean ε₂, smoothed by 0.1 eV, has peaks of 1.8 at 8.5 eV, 2.4 at 10.1 eV, 2.5 at 10.8 eV and 2.4 at 11.6 eV.", "The onsets share the error of HSE06's gap. In our tests on crystals other than halides to which it gave 4 to 6 eV, HSE06 missed 14 measured band gaps by 0.4 eV on average, nearly always too narrow, and 28 edges of absorption by as much, either way."]}, "run_times": {"this_property": ["HSE06 single point with band energies (16 atoms, 36 k-points, bands at 7 k-points): 10 s on 16 vCPUs (AMD EPYC).", "r²SCAN single point with independent-particle optics (16 atoms, 90 k-points, 103 bands, k·p interpolation between the k-points): 45 s on 4 vCPUs (AMD EPYC).", "r²SCAN single point with independent-particle optics (16 atoms, 90 k-points, 1 k-point for the optics, 29 empty bands): 21 s on 4 vCPUs (AMD EPYC).", "Together these used 7.1 vCPU-minutes."]}}